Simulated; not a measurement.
{"subject": "Segregation of C to the coincidence interface of Cu(111) with W(110)", "series": ["Guests at the coincidence interface of Cu(111) with W(110), in which the guest changes", "C at the interfaces of Cu (fcc), in which the other material or the faces that meet changes"], "method": "Plane-wave PAW r²SCAN, at a cutoff of 450 eV, with no spin–orbit coupling, zero-point energy or entropy. The periodic cell has 184 sites and one guest for every 1.11 nm² of the interface, 8.8 Å from its images. Its size is fixed, and its second interface, whose atoms are held, is 12.6 Å away across the Cu. The learned potential PET-MAD proposed forms at the interface from 68 starts. r²SCAN relaxed 7 of those forms, mostly the likeliest to be lowest. The perfect crystal, in a cell of 108 sites, was searched likewise. The starts had the guest both on sites and in holes, and an atom that it replaces goes to the perfect crystal. A guest beside a vacancy wasn't tried, and a large one may lie lower there. Nor was it tried on the sites of the W or inside that, where it may lie lower. Relaxations ran to 0.015 eV/Å, looser than the program's default, on 3 k-points with a Gaussian smearing of 0.25 eV. Each energy is a single point on 24 k-points, at a smearing of 0.15 eV, with a search for lower electronic states, extrapolated to no smearing. In those the program solves a few k-points and interpolates to the rest, which isn't its default, and the search's trials take a coarser mesh. The other cells' meshes are about as dense. The other methods are such single points on r²SCAN's lowest structures, scaled to their own volume of Cu: PBEsol (390 eV, lengths × 0.9964) and RPBE (390 eV, lengths × 1.0269). Neighbours are an element's atoms up to 1.25 times as far as its nearest. A segregation energy is a form's energy less that of the guest's lowest form in the perfect crystal, so a negative one means that the interface binds it. Whether the guest would dissolve or precipitate isn't tested.", "known_errors": "In our tests on 6 cases at interfaces, twice the area moved the lowest segregation energy by 0.04 eV on average (8% of the mean size, and at most 0.11 eV), and the change in the work of separation by 0.07 eV on average (8% of the mean size, and at most 0.18 eV). Harder searches on other potentials found a form over 0.05 eV lower, in the bulk or at the interface, in none of 20 random cases, and on the faces in 4 of 20. None of those tests had a compound wire or SiO2. ", "lab_check": "Too few measurements could be compared to pass or fail our segregation energies at interfaces. Against the only one, a loosely measured enthalpy at Al's interface with Al₂O₃, r²SCAN bound the guest too weakly, by 57% of the measured size.", "clean_interface": {"method": "r²SCAN", "surface_cells_of_wire_and_partner": [10, 8], "angle_between_their_shortest_lattice_vectors_deg": 5.3, "wire_strain_percent": 0, "partner_principal_strains_percent": [-0.3, -2.3], "wire_thickness_A": 12.6, "partner_thickness_A": 9.0, "wire_atoms_in_a_full_layer": 20, "wire_atoms_added_at_the_interface": 0, "wires_outer_layers": [{"atoms": 20, "spacing_from_the_partners_first_layer_A": 2.25}], "pairs_across_the_interface": {"Cu-W": {"shortest_A": 2.62, "within_3.53_A": {"pairs_per_nm2": 57.8, "mean_A": 2.87}}}, "work_of_separation_J_m2": 3.78, "work_of_parting_one_layer_within_the_wire_J_m2": 3.18, "found_by": "learned potentials' searches over translations and the number of the wire's atoms, with the lowest forms relaxed in r²SCAN. The orientation and termination were chosen, and the interface was kept sharp."}, "in_the_perfect_crystal": [{"form": "interstitial", "r²SCAN": {"nearest_site_of_the_clean_cell_A": 1.79, "guest_to_neighbours_A": {"Cu": [1.9, 1.9, 1.91, 1.91, 1.91, 1.91]}, "guest_Voronoi_volume_A3": 6.9, "largest_move_of_the_host_A": 0.12, "guest_Bader_charge_e": -1.01}}, {"form": "off its site, with one Cu site left empty 1.6 Å away", "r²SCAN": {"site_without_the_guest": {"neighbours": "12 Cu at a mean 2.53 Å", "Voronoi_volume_A3": 11.4}, "guest_off_that_site_A": 1.55, "guest_to_neighbours_A": {"Cu": [1.89, 1.89, 1.89, 1.89, 2.04]}, "guest_Voronoi_volume_A3": 9.7, "largest_move_of_the_host_A": 0.09, "guest_Bader_charge_e": -0.89, "above_the_lowest_eV": 1.0}}], "at_the_interface": [{"form": "interstitial, on the plane", "such_places_per_nm2": 3.61, "r²SCAN": {"nearest_site_of_the_clean_cell_A": 1.66, "guest_to_neighbours_A": {"Cu": [1.93, 1.93, 2.0], "W": [2.05, 2.09, 2.17]}, "guest_Voronoi_volume_A3": 8.4, "largest_move_of_the_host_A": 0.28, "guest_Bader_charge_e": -1.4, "segregation_energy_eV": -1.92}}, {"form": "interstitial, on the plane", "such_places_per_nm2": 3.61, "r²SCAN": {"nearest_site_of_the_clean_cell_A": 1.62, "guest_to_neighbours_A": {"Cu": [1.92, 1.93, 1.98], "W": [2.06, 2.09, 2.14]}, "guest_Voronoi_volume_A3": 8.3, "largest_move_of_the_host_A": 0.31, "guest_Bader_charge_e": -1.4, "segregation_energy_eV": -1.91}}, {"form": "interstitial, on the plane", "such_places_per_nm2": 3.61, "r²SCAN": {"nearest_site_of_the_clean_cell_A": 1.63, "guest_to_neighbours_A": {"Cu": [1.9, 1.93, 2.12], "W": [2.02, 2.11, 2.22]}, "guest_Voronoi_volume_A3": 8.5, "largest_move_of_the_host_A": 0.28, "guest_Bader_charge_e": -1.39, "segregation_energy_eV": -1.84}}, {"form": "interstitial, on the plane", "such_places_per_nm2": 3.61, "r²SCAN": {"nearest_site_of_the_clean_cell_A": 1.66, "guest_to_neighbours_A": {"Cu": [1.9, 1.92, 2.06], "W": [2.03, 2.12, 2.17]}, "guest_Voronoi_volume_A3": 8.4, "largest_move_of_the_host_A": 0.26, "guest_Bader_charge_e": -1.39, "segregation_energy_eV": -1.84}}, {"form": "in place of Cu, on the plane", "such_places_per_nm2": 3.61, "r²SCAN": {"site_without_the_guest": {"neighbours": "9 Cu at a mean 2.52 Å and 2 W at a mean 2.65 Å", "Voronoi_volume_A3": 12.1}, "guest_off_that_site_A": 1.44, "guest_to_neighbours_A": {"Cu": [1.91, 2.02], "W": [2.1, 2.1, 2.11]}, "guest_Voronoi_volume_A3": 10.9, "largest_move_of_the_host_A": 0.19, "guest_Bader_charge_e": -1.3, "segregation_energy_eV": -1.14}}], "lowest_form": {"segregation_energy_eV": {"r²SCAN": -1.92, "PBEsol": -1.86, "RPBE": -1.96}, "agreement": "The methods agree on the sign. In r²SCAN, PBEsol and RPBE the interface binds the guest. They span 0.10 eV, or 5% of the largest."}, "cohesion": {"method": "The cell is parted between its two materials by 13 Å of vacuum, with a dipole correction, and relaxed. The change in the work of separation is the guest's energy on the faces less that in its lowest form at the interface (Rice and Wang's measure), so a positive one strengthens it and a negative one embrittles it. This is ideal brittle parting, with no plasticity, and it matters only as far as the guest gathers there. r²SCAN relaxed 3 of the potential's forms on the faces. The two materials stay joined at the cell's second interface.", "lab_check": "This sort missed its lab check, of the sign of a guest's effect on adhesion. With the guest in the lowest form that counted on either face, r²SCAN (in some cases r²SCAN+rVV10) had the right sign in 12 of 13 cases where it lowers a measured adhesion, and in 6 of 11 where it raises one (3 of 11 before we found values on oxides' faces unsound, and stopped counting them). With the guest kept on the wire's face those were 9 of 13 and 9 of 11. Most of the measurements are loose, and a bare face can be far more reactive than a real one.", "doubts": ["Some of these results are doubtful; see the notes after them."], "with_the_guest_on_the_face_of_the_wire": {"form": "added, 0.8 Å beneath the outermost plane of the face of Cu", "r²SCAN": {"guest_to_neighbours_A": {"Cu": [1.87, 1.87, 1.87, 1.99, 1.99, 1.99]}, "guest_Voronoi_volume_A3": 7.3, "largest_move_of_the_host_A": 0.26, "guest_Bader_charge_e": -1.01, "change_in_work_function_eV": 0.01, "segregation_energy_eV": -0.31}, "change_in_work_of_separation_eV_per_guest": {"r²SCAN": 1.61, "PBEsol": 1.55, "RPBE": 1.72}, "at_this_coverage": {"r²SCAN": {"J_m2": 0.23, "percent_of_the_clean_work": 6.2}}, "agreement": "The methods agree on the sign. In r²SCAN, PBEsol and RPBE it raises the work of this parting, which isn't the easiest. They span 0.17 eV, or 10% of the largest."}, "with_the_guest_on_the_face_of_the_other_material": {"form": "added, 1.1 Å beyond the outermost plane of the face of W", "r²SCAN": {"guest_to_neighbours_A": {"W": [1.99, 1.99, 2.36, 2.37]}, "largest_move_of_the_host_A": 0.11, "guest_Bader_charge_e": -1.33, "change_in_work_function_eV": 0.08, "segregation_energy_eV": -2.93}, "change_in_work_of_separation_eV_per_guest": {"r²SCAN": -1.01, "PBEsol": -0.88, "RPBE": -0.87}, "at_this_coverage": {"r²SCAN": {"J_m2": -0.15, "percent_of_the_clean_work": -3.9}}, "agreement": "The methods agree on the sign. In r²SCAN, PBEsol and RPBE it lowers the work of separation of the interface. They span 0.14 eV, or 14% of the largest."}, "notes_on_the_results": {"doubts": ["The clean Cu parts more easily within itself, so this isn't where the joint would break, and its own atoms may also gain by staying on the other face."]}}, "structure": {"about": "The lowest form at the interface, relaxed in r²SCAN, in Å, from the guest outwards. The interface is normal to z.", "cell": [[0.0, 8.758, 0.0], [-12.641, 0.0, 0.0], [0.0, 0.73, 21.605]], "atoms": "C 0.00 0.00 0.00; Cu -0.10 1.42 -1.30; Cu 1.25 -0.83 -1.22; Cu -1.38 -0.89 -1.13; W -1.59 0.43 1.23; W 1.65 0.41 1.22; W 0.05 -1.80 1.21; W 0.03 2.64 1.12; Cu 2.45 1.54 -1.15; Cu -2.65 1.42 -1.14; Cu -0.10 -0.04 -3.28; Cu -0.08 -3.10 -1.09; W 0.03 0.42 3.43; W -3.14 -1.78 1.17; W 3.21 -1.81 1.18; Cu 3.70 -0.50 -1.07; Cu 2.45 -2.87 -1.13; Cu -1.38 3.52 -1.12; Cu 1.19 3.58 -1.15; Cu 2.43 0.05 -3.22; Cu -3.87 -0.63 -1.12; Cu 1.15 -2.21 -3.23; Cu 1.17 2.20 -3.27; Cu -2.62 -2.97 -1.12; Cu -1.35 -2.22 -3.21; Cu -2.60 0.01 -3.22; W -1.56 -1.78 3.42; Cu -1.37 2.18 -3.27; W 1.62 -1.79 3.43; W -3.14 2.61 1.15; W 3.21 2.57 1.17; W -1.54 -3.95 1.15; W 1.61 -3.98 1.14; W -1.55 2.61 3.40; W 1.61 2.60 3.40; W -3.15 0.41 3.44; W 3.21 0.39 3.44; W -4.71 0.39 1.18; W 4.78 0.37 1.20; W 0.03 -3.97 3.41; Cu 3.68 -2.07 -3.14; Cu 4.96 1.79 -1.01; Cu 3.69 2.30 -3.15; Cu -3.86 -2.12 -3.18; Cu 3.69 3.86 -1.08; Cu -0.10 -4.41 -3.22; Cu 1.16 0.75 -5.30; Cu -3.87 2.26 -3.19; Cu -0.10 -1.46 -5.31; Cu -5.12 1.72 -1.06; Cu -3.88 3.76 -1.13; Cu -1.36 0.74 -5.31; Cu 4.96 -2.59 -1.01; Cu 4.97 0.15 -3.11; Cu -5.12 -2.66 -1.06; W -1.55 0.42 5.67; Cu 2.42 -4.33 -3.20; W 1.62 0.41 5.68; W 0.03 -1.77 5.67; Cu 2.42 -1.41 -5.25; Cu -2.61 -4.36 -3.22; Cu -5.13 0.13 -3.13; Cu -2.62 -1.43 -5.27; Cu -0.10 2.93 -5.31; W -4.71 -1.80 3.42; W -3.13 -3.97 3.41; W 3.19 -3.99 3.42; W 4.77 -1.81 3.43; W 0.03 2.61 5.67; W -4.72 -3.99 1.17; Cu 6.25 -0.38 -1.00; W 4.78 -4.01 1.19; W -4.71 2.59 3.42; W 4.77 2.58 3.43; Cu 3.70 0.81 -5.21; Cu 2.44 2.97 -5.26; Cu 1.16 -3.63 -5.28; Cu -1.36 -3.64 -5.29; Cu -3.89 0.79 -5.23; Cu -2.63 2.95 -5.29; W -6.29 -1.82 1.20; W -3.13 -1.78 5.68; W 3.19 -1.80 5.69; W -6.29 2.56 1.20; W -3.13 2.60 5.68; W 3.19 2.59 5.69; W -1.55 -3.96 5.67; W 1.61 -3.97 5.68; W -6.29 0.38 3.43; Cu 4.96 -4.23 -3.11; Cu 6.23 -2.03 -3.10; Cu 4.96 -1.36 -5.17; Cu 3.69 -3.57 -5.20; Cu 6.23 2.35 -3.10; Cu -5.14 -4.25 -3.14; W -4.71 0.39 5.69; W 4.77 0.38 5.70; Cu -5.15 -1.37 -5.19; Cu -3.89 -3.59 -5.23; Cu 1.16 -0.71 -7.34; Cu 6.24 3.99 -1.01; Cu -0.11 1.47 -7.37; Cu -1.38 -0.72 -7.36; Cu 4.96 3.02 -5.18; Cu 2.43 1.51 -7.31; W 0.03 0.44 7.90; Cu -5.16 3.01 -5.20; Cu -0.11 -2.92 -7.36; Cu -2.65 1.49 -7.33; Cu 6.22 0.83 -5.17; Cu 3.69 -0.65 -7.26; W -6.29 -4.00 3.43; Cu 2.43 -2.87 -7.30; W -1.55 -1.75 7.90; W 1.61 -1.77 7.92; Cu 1.16 3.67 -7.34; Cu -3.91 -0.67 -7.29; Cu -2.64 -2.89 -7.33; Cu -1.38 3.66 -7.36; W -4.71 -3.98 5.69; W 4.77 -4.00 5.69; W -1.55 2.63 7.90; W 1.61 2.61 7.92; W -3.13 0.42 7.92; W 3.19 0.39 7.94; W -6.29 -1.81 5.69; W 0.03 -3.94 7.90; Cu 6.22 -3.55 -5.18; W -6.29 2.57 5.70; Cu 4.95 1.55 -7.25; Cu 3.70 3.73 -7.27; Cu -5.18 1.54 -7.25; Cu -3.92 3.71 -7.29; Cu 4.95 -2.82 -7.25; Cu -5.18 -2.83 -7.25; W -3.13 -3.96 7.92; W -4.71 -1.80 7.94; Cu -0.12 -0.05 -9.42; W 4.77 -1.82 7.93; W 3.19 -3.99 7.94; Cu 6.20 -0.64 -7.24; W -4.71 2.58 7.94; W 4.77 2.55 7.93; Cu 2.44 0.04 -9.35; Cu 1.16 2.17 -9.39; Cu 1.16 -2.21 -9.38; Cu -2.67 -0.02 -9.38; Cu -1.39 2.14 -9.42; Cu -1.39 -2.24 -9.42; W -6.29 0.37 7.93; Cu -0.11 -1.00 10.10; Cu 3.70 -2.09 -9.32; Cu 6.20 3.74 -7.25; Cu -1.41 1.19 10.10; Cu 3.70 2.29 -9.32; Cu 1.16 1.30 10.16; Cu -3.94 -2.14 -9.34; Cu -3.94 2.24 -9.34; Cu -0.12 -4.43 -9.42; Cu 2.41 -0.72 10.22; Cu -2.68 -0.89 10.16; Cu 4.95 0.13 -9.32; Cu 2.44 -4.33 -9.35; Cu -0.11 3.38 10.10; Cu -5.20 0.10 -9.31; Cu 1.16 -3.08 10.16; Cu -1.41 -3.19 10.10; Cu -2.67 -4.40 -9.38; W -6.29 -4.01 7.93; Cu 3.66 1.63 10.21; Cu -3.93 1.47 10.22; Cu -2.68 3.49 10.16; Cu 2.41 3.66 10.22; Cu 3.66 -2.74 10.21; Cu 4.92 -0.45 10.17; Cu -3.93 -2.91 10.22; Cu 6.19 -2.05 -9.32; Cu 4.95 -4.24 -9.33; Cu 6.19 2.32 -9.32; Cu -5.18 -0.56 10.21; Cu -5.21 -4.27 -9.32; Cu 4.92 3.93 10.17; Cu 6.20 1.74 10.17; Cu -5.18 3.82 10.21; Cu 6.20 -2.64 10.17"}, "run_times": ["relaxations with the learned potential PET-MAD, which propose the guest's sites, 4 runs (108 to 184 atoms): 87 to 558 s each on 16 vCPUs (AMD EPYC, Intel Xeon).", "r²SCAN relaxation, 3 runs (108 to 109 atoms): 95 to 179 s each on 8 vCPUs (AMD EPYC).", "r²SCAN single point, with a search for lower electronic states, in the DFT code, 7 runs (108 to 185 atoms): 354 to 2,763 s each on 16 vCPUs (AMD EPYC, Intel Xeon).", "r²SCAN single point, with a search for lower electronic states, in the DFT code, 4 runs (109 to 185 atoms): 40 to 83 s each on one H100.", "r²SCAN single point, with a search for lower electronic states, in the DFT code (108 atoms): 35 s on one H200.", "PBEsol stresses of the perfect crystal, for its lattice, in the DFT code (1 atoms): 4 s on 16 vCPUs (AMD EPYC).", "PBEsol single point, with a search for lower electronic states, in the DFT code, 2 runs (108 to 109 atoms): 428 to 594 s each on 8 vCPUs (AMD EPYC).", "RPBE stresses of the perfect crystal, for its lattice, in the DFT code (1 atoms): 5 s on 16 vCPUs (AMD EPYC).", "RPBE single point, with a search for lower electronic states, in the DFT code, 2 runs (108 to 109 atoms): 426 to 596 s each on 8 vCPUs (AMD EPYC).", "r²SCAN relaxation, 10 runs (184 to 185 atoms): 202 to 434 s each on 16 vCPUs (AMD EPYC, Intel Xeon, Intel Xeon 6975P-C).", "PBEsol single point, with a search for lower electronic states, in the DFT code, 6 runs (184 to 185 atoms): 29 to 36 s each on one H100.", "RPBE single point, with a search for lower electronic states, in the DFT code, 6 runs (184 to 185 atoms): 28 to 39 s each on one H100.", "r²SCAN relaxation, 4 runs (184 to 185 atoms): 14 to 20 s each on one H100.", "r²SCAN single point, with a search for lower electronic states, in the DFT code (184 atoms): 1,166 s on 32 vCPUs (AMD EPYC)."]}